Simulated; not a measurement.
{"formula": "MgO", "space_group": "Fm-3m", "property": "surface energy and band edges", "of": {"face": "(2 1 0)", "termination": "MgO, with MgO at 0.94 Å beneath it as cut"}, "method": {"name": "r²SCAN on a slab, with HSE06 for the band edges that are marked so", "program": "dft", "known_error": "In our tests on ten faces, ionisation energies were on average 0.4 eV off in HSE06 and 0.8 in r²SCAN, and up to 1.1 and 1.7 too low (MgO), and seven faces' affinities 0.3 and 0.4 eV off on average, and up to 0.9 and 1.2; the surface energy is untested."}, "notes": ["The band edges are the crystal's own, and leave out the face's states in the gap.", "The cut breaks 30.4 Mg–O (2.10 Å) bonds per nm², for the two new faces together.", "The slab is bare and stoichiometric. A learned potential (PET-OMat) chose its cut and starting positions, from which r²SCAN relaxed it, with its middle held. A reconstruction may have been missed.", "The remaining notes are on the crystal's structure and ground state.", "The gap in r²SCAN is typically 20 to 30% too narrow, by our tests."], "caution": "The crystal's structure or ground state is in some doubt; see the notes after the results.", "values": {"surface_energy_J_per_m2": 1.84, "ionisation_energy_eV": 5.6, "electron_affinity_eV": -0.09, "ionisation_energy_hse06_eV": 6.24, "electron_affinity_hse06_eV": -0.3, "gap_at_face_eV": 3.98, "empty_surface_states_below_conduction_bottom_eV": 1.7, "tensile_surface_stress_averaged_over_directions_N_per_m": 1.5, "outer_atoms_move_out_from_slab_middle_A": {"Mg": -0.07, "O": 0.01}}, "measured": ["The measured ionisation energy is 7.15 ± 0.15 eV, on the (001) face, by photoelectron spectroscopy, on a thin film on silver (Jaouen et al., Applied Physics Letters, 2010).", "A measured value depends on the face, and on how clean and flat the surface was.", "Measured on MgO (Fm-3m): electron affinity 0.85 eV.", "Measured on MgO (Fm-3m): electron affinity 1 eV.", "Measured on MgO (Fm-3m): ionisation energy 6.7 eV (MIES).", "Measured on MgO (Fm-3m): ionisation energy 9.1 eV (UPS).", "Measured on MgO (Fm-3m): mean surface energy 1 J/m² (298 K, in vacuum).", "Measured on MgO (Fm-3m): surface energy 1.2 J/m² (experimental).", "Measured on MgO (Fm-3m): surface energy 1.2 J/m² (single crystal, solid-vapour)."], "structure": {"cell": {"a": 4.204}, "sites": [["Mg", "4a", 0, 0, 0], ["O", "4b", 0.5, 0.5, 0.5]], "relaxed_in": "r²SCAN", "starting_structure": "a measured one from the Crystallography Open Database", "slab": {"atoms": 42, "thickness_A": 19.7, "surface_cell": {"a": 4.2, "b": 5.15, "gamma": 114.1}}}, "ground_state": {"method": "r²SCAN", "program": "dft", "energy_above_hull_meV_per_atom": 0, "magnetic_order": "none"}, "notes_on_the_results": {"notes": ["Another cut of this face gives 1.89 J/m².", "The remaining notes are on the crystal's structure and ground state.", "Learned potentials relaxed some other structures of this formula and put them higher, and DFT didn't calculate them, so one may still be lower."]}, "run_times": {"this_property": ["The learned potential PET-OMat, screening and relaxations of candidate slabs, 3 runs (at most 128 atoms): from 28 s (1 face) to 41 s (7 faces) on 16 vCPUs, summing to 1.7 min.", "r²SCAN relaxation in a fixed cell, 3 runs (cell with vacuum): from 9 s (14 atoms, 36 k-points, 3 steps) to 27 s (20 atoms, 24 k-points, 3 steps) on 4 vCPUs (Intel Xeon), summing to 50 s.", "r²SCAN relaxation in a fixed cell, 7 runs (cell with vacuum): from 15 s (28 atoms, 24 k-points, 3 steps) to 2.3 min (84 atoms, 8 k-points, 4 steps) on 16 vCPUs (Intel Xeon), summing to 4.9 min.", "r²SCAN single point, 16 runs: from 1 s (2 atoms, 588 k-points) to 57 s (28 atoms, 35 k-points, cell with vacuum) on 4 vCPUs (Intel Xeon), summing to 3.7 min.", "r²SCAN single point, 4 runs (cell with vacuum): from 13 s (42 atoms, 25 k-points) to 37 s (84 atoms, 15 k-points) on 16 vCPUs (Intel Xeon), summing to 1.7 min.", "r²SCAN single point with band energies, 5 runs (cell with vacuum): from 10 s (20 atoms, 49 k-points, bands at 38 k-points) to 1.9 min (56 atoms, 20 k-points, bands at 33 k-points) on 16 vCPUs (Intel Xeon), summing to 4.3 min.", "r²SCAN single point with band energies (2 atoms, 7×7×7 k-mesh, bands at 1 k-point): 1 s on 4 vCPUs (Intel Xeon).", "HSE06 single point, 6 runs: from 2 s (2 atoms, 7×7×7 k-mesh) to 5.0 min (60 atoms, 6 k-points, cell with vacuum) on 16 vCPUs (Intel Xeon), summing to 8.7 min.", "Together these used 6.0 vCPU-hours.", "These runs were for 5 cuts of its faces together."]}}